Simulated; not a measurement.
{"formula": "ScMn6Ge6", "space_group": "P6/mmm", "property": "surface energy and work function", "of": {"face": "(0 0 0 1)", "terminations": ["2 Ge, with Ge at 1.30 Å beneath it as cut", "Ge, with 3 Mn at 0.72 Å beneath it as cut"]}, "method": {"name": "r²SCAN on a slab", "program": "dft", "known_error": "In our r²SCAN tests on four faces of Fe and Ni, work functions were 0.25 to 1.0 eV too low, and Fe's mean surface energy matched measurement; other magnets' are untested."}, "notes": ["The slab was started in the crystal's magnetic order, and no other was tried at the face.", "The surface stress is rough: in our test on one face of a metal, it went from 0.8 to 1.9 N/m with the mesh and the thickness.", "The moments are sizes, for each element's outermost atoms, however deep those lie. Each is within a sphere whose radius is about 0.4 of its atom's shortest bond, so a change in that bond at the face changes the value by that alone.", "The cut breaks 26.4 Mn–Ge (2.50 Å) and 4.4 Ge–Ge (2.61 Å) bonds per nm², for the two new faces together.", "The slab's two sides differ, so its energy and stress are their means, and any pair of numbers is in the order of the terminations.", "The slab is bare and stoichiometric. A learned potential (PET-OMat) chose its cut and starting positions, from which r²SCAN relaxed it, with its middle held. A reconstruction may have been missed, and no other thickness was tried.", "The remaining notes are on the crystal's structure and ground state.", "r²SCAN can give a metal moments that are too large, or that the real one lacks, and can choose the wrong order."], "values": {"mean_surface_energy_J_per_m2": 1.57, "work_function_eV": [5.04, 4.59], "mean_tensile_surface_stress_averaged_over_directions_N_per_m": 1.6, "outer_atoms_move_out_from_slab_middle_A": [{"Ge": 0.12}, {"Ge": 0.01}], "moment_within_spheres_of_topmost_atoms_μB": [{"Mn": 2.41}, {"Mn": 3.16}], "their_moment_within_spheres_in_the_crystal_μB": [{"Mn": 2.42}, {"Mn": 2.42}]}, "structure": {"cell": {"a": 5.125, "c": 8.086}, "sites": [["Sc", "1a", 0, 0, 0], ["Mn", "6i", 0.5, 0, 0.2502], ["Ge", "2c", "1/3", "2/3", 0], ["Ge", "2d", "1/3", "2/3", 0.5], ["Ge", "2e", 0, 0, 0.3388]], "relaxed_in": "r²SCAN", "starting_structure": "a measured one from the Crystallography Open Database", "slab": {"atoms": 26, "thickness_A": 16.2, "surface_cell": {"a": 5.12, "b": 5.12, "gamma": 120.0}}}, "ground_state": {"method": "r²SCAN", "program": "dft", "energy_above_hull_meV_per_atom": 3, "magnetic_order": "antiferromagnetic"}, "notes_on_the_results": {"notes": ["Another cut of this face gives 1.66 J/m²."]}, "run_times": {"this_property": ["The learned potential PET-OMat, first guess at the structure, which DFT may not use (26 atoms): 11 s on 4 vCPUs (AMD EPYC).", "The learned potential PET-OMat, screening and relaxations of candidate slabs, 3 runs (at most 96 atoms): from 53 s to 88 s (both of those: 1 face) on 16 vCPUs (AMD EPYC), summing to 3.7 min.", "r²SCAN relaxation in a fixed cell (26 atoms, 64 k-points, spin-polarised, cell with vacuum, 4 steps): 2.3 min on 4 vCPUs (Intel Xeon Platinum 8488C).", "r²SCAN relaxation in a fixed cell, 2 runs (spin-polarised, cell with vacuum): 3.0 min (52 atoms, 40 k-points, 5 steps) and 11 min (78 atoms, 24 k-points, 7 steps) on 16 vCPUs.", "r²SCAN relaxation in a fixed cell (78 atoms, 16 k-points, spin-polarised, cell with vacuum, 8 steps): 16 s on one H100 GPU.", "r²SCAN single point (26 atoms, 121 k-points, spin-polarised, cell with vacuum): 92 s on 4 vCPUs (AMD EPYC).", "r²SCAN single point, 6 runs (spin-polarised): from 28 s (26 atoms, 605 k-points) to 8.1 min (26 atoms, 561 k-points) on 16 vCPUs (AMD EPYC), summing to 23 min.", "r²SCAN single point (26 atoms, 660 k-points, spin-polarised): 9 s on one H100 GPU.", "Together these used 11 vCPU-hours and 25 s of an H100.", "These runs were for 4 cuts of its faces together."]}}